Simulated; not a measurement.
{"series": "On fluorides and fluorinated surfaces, a metal atom takes 2 SCH₃ in exchange for the surface's halide", "what_changes": "the surface", "about": "These values are gathered from the members' own records, and the series may have further members that aren't given here. A pair of members is compared in the methods that have both. The methods disagree on it if two put it in opposite orders, each by more than any stated margin, and it's otherwise too close to tell if one is within that margin. Signs are counted likewise. A percentage is null where the mean size is within the margin. Agreement between methods doesn't show that they're right.", "quantities": [{"quantity": "the energy to take up the last ligand from its acid, in eV", "methods_and_checks": ["A model of a step in thermal atomic layer etching. Materials and reagents are varied systematically, so this pair needn't be a known or workable etch. Each value is the energy of its equation's right side less the left, so a large positive one is a very unfavourable step. What isn't in square brackets is a gas. Each gas is the one written molecule, though some would condense or form dimers, as those of Al and Ga do strongly. Plane-wave PAW DFT, with no zero-point terms. Learned potentials proposed the structures, r²SCAN+rVV10 converged them, and any other method is a single point on those. RPBE has no dispersion term, so can put a state that dispersion binds, as it does a large adsorbed molecule, far too high. This sort missed our check against the temperatures at which chlorosilanes and TiCl₄ begin to etch fluoride powders, which tests only an order. Over 17 cases, the energy of an atom's whole removal from one flat face in r²SCAN+rVV10 put 28 of 38 like pairs (74%) in the measured order, where the mark was 75% and chance gives 50%. Those cases rest on seven slabs, and no other ligand or sort of surface was tested. With two or more ligands on the atom, one search alone can miss a far lower form. "], "members": [{"member": "GaF₃(01-12) at its fivefold site", "note": "[Ga with 1 SCH₃] + CH₃SH → [Ga with 2 SCH₃] + HF. By a learned potential, the surface with 2 SCH₃ on its Ga atom and 2 F fewer is metastable by about 0.9 eV.", "r²SCAN+rVV10": 0.07, "HSE06-D3(BJ)": -0.07, "rev-vdW-DF2": -0.01, "RPBE": 0.53, "ωB97M-V": 0.08}, {"member": "HfF₄(100)", "note": "[Hf with 1 SCH₃] + CH₃SH → [Hf with 2 SCH₃] + HF. By a learned potential, the surface with 2 SCH₃ on its Hf atom and 2 F fewer is metastable by about 0.3 eV.", "r²SCAN+rVV10": 0.7, "HSE06-D3(BJ)": 0.57, "rev-vdW-DF2": 0.75, "ωB97M-V": 0.68}, {"member": "InF₃(01-12)", "note": "[In with 1 SCH₃] + CH₃SH → [In with 2 SCH₃] + HF.", "r²SCAN+rVV10": 0.08, "HSE06-D3(BJ)": -0.1, "rev-vdW-DF2": -0.06, "RPBE": 0.4, "ωB97M-V": 0.07}, {"member": "LaF₃(0001)", "note": "[La with 1 SCH₃] + CH₃SH → [La with 2 SCH₃] + HF.", "r²SCAN+rVV10": 0.67, "HSE06-D3(BJ)": 0.41, "rev-vdW-DF2": 0.69, "RPBE": 1.06}, {"member": "MgF₂(110)", "note": "[Mg with 1 SCH₃] + CH₃SH → [Mg with 2 SCH₃] + HF. By a learned potential, the surface with 2 SCH₃ on its Mg atom and 2 F fewer is metastable by about 0.2 eV.", "r²SCAN+rVV10": 1.47, "HSE06-D3(BJ)": 1.19, "rev-vdW-DF2": 1.53, "RPBE": 1.98, "ωB97M-V": 1.44}, {"member": "ScF₃(100) at its fivefold site", "note": "[Sc with 1 SCH₃] + CH₃SH → [Sc with 2 SCH₃] + HF. Its own record lists a doubt.", "r²SCAN+rVV10": 0.59, "HSE06-D3(BJ)": 0.56, "rev-vdW-DF2": 0.74, "RPBE": 1.36, "ωB97M-V": 0.6}, {"member": "SnF₄(001)", "note": "[Sn with 1 SCH₃] + CH₃SH → [Sn with 2 SCH₃] + HF. By a learned potential, the surface with 2 SCH₃ on its Sn atom and 2 F fewer is metastable by about 0.7 eV.", "r²SCAN+rVV10": 0.28, "HSE06-D3(BJ)": 0.12, "rev-vdW-DF2": 0.15, "RPBE": 0.65, "ωB97M-V": 0.33}, {"member": "fluorinated monoclinic HfO₂(-111), with 18.3 F per nm²", "note": "[Hf with 1 SCH₃] + CH₃SH → [Hf with 2 SCH₃] + HF. It starts from a rebuilt surface, 1.19 eV below the prepared one in r²SCAN+rVV10, in which the Hf atom has already come out onto the surface, 6.3 Å from its site, and has 6 F as neighbours. An O and an F have also traded sites 8 Å from that atom, which gives 0.2 eV of that gain. With 1 SCH₃, 1 of the surface's own O has changed site. That state's energy includes this, on which the methods can differ much. With 1 SCH₃, the Hf atom has moved 6.5 Å from its place in the rebuilt surface. With 2 SCH₃, 1 of the surface's own O has changed site. That state's energy includes this, on which the methods can differ much. With 2 SCH₃, the Hf atom has moved 6.5 Å from its place in the rebuilt surface. The whole face can rebuild to a lower form. Its own record lists a doubt.", "r²SCAN+rVV10": 0.56, "HSE06-D3(BJ)": 0.33, "rev-vdW-DF2": 0.52, "RPBE": 0.93, "ωB97M-V": 0.57}, {"member": "fluorinated monoclinic ZrO₂(-111), with 18.0 F per nm²", "note": "[Zr with 1 SCH₃] + CH₃SH → [Zr with 2 SCH₃] + HF. It starts from a rebuilt surface, 0.85 eV below the prepared one in r²SCAN+rVV10, in which the Zr atom has already come out onto the surface, 6.4 Å from its site, and has 6 F as neighbours. An O and an F have also traded sites 8 Å from that atom, which gives 0.2 eV of that gain. With 1 SCH₃, 1 of the surface's own O has changed site. That state's energy includes this, on which the methods can differ much. With 1 SCH₃, the Zr atom has moved 6.6 Å from its place in the rebuilt surface. With 2 SCH₃, 1 of the surface's own O has changed site. That state's energy includes this, on which the methods can differ much. With 2 SCH₃, the Zr atom has moved 6.6 Å from its place in the rebuilt surface. The whole face can rebuild to a lower form. Its own record lists a doubt.", "r²SCAN+rVV10": 0.55, "HSE06-D3(BJ)": 0.32, "rev-vdW-DF2": 0.52, "RPBE": 0.92, "ωB97M-V": 0.6}, {"member": "fluorinated rutile SnO₂(110), with 9.3 F per nm²", "note": "[Sn with 1 SCH₃] + CH₃SH → [Sn with 2 SCH₃] + HF. In the surface with 1 SCH₃ on its Sn atom and 1 F fewer, the gap has all but closed in r²SCAN+rVV10, and the methods can differ much over that. With 2 SCH₃, 2 of the surface's own O have changed site. That state's energy includes this, on which the methods can differ much. By a learned potential, the surface with 2 SCH₃ on its Sn atom and 2 F fewer is metastable by about 2.5 eV. Its own record lists a doubt.", "r²SCAN+rVV10": 1.4, "HSE06-D3(BJ)": 1.1, "rev-vdW-DF2": 1.06, "RPBE": 0.94}, {"member": "fluorinated wurtzite ZnO(10-10), with 11.9 F per nm²", "note": "[Zn with 1 SCH₃] + CH₃SH → [Zn with 2 SCH₃] + HF. With 2 SCH₃, 1 of the surface's own O has changed site. That state's energy includes this, on which the methods can differ much. The whole face can rebuild to a lower form.", "r²SCAN+rVV10": -0.5, "HSE06-D3(BJ)": -0.74, "rev-vdW-DF2": -0.62, "RPBE": -0.48, "ωB97M-V": -0.53}, {"member": "fluorinated α-Al₂O₃(0001), with 10.2 F per nm²", "note": "[Al with 1 SCH₃] + CH₃SH → [Al with 2 SCH₃] + HF. It starts from a rebuilt surface, 0.97 eV below the prepared one in r²SCAN+rVV10, in which the Al atom has moved 5.5 Å and has 3 F and 3 O as neighbours. Its own record lists a doubt.", "r²SCAN+rVV10": 0.53, "HSE06-D3(BJ)": 0.26, "rev-vdW-DF2": 0.49, "RPBE": 0.84, "ωB97M-V": 0.49}, {"member": "fluorinated α-Al₂O₃(0001), with 15.3 F per nm²", "note": "[Al with 1 SCH₃] + CH₃SH → [Al with 2 SCH₃] + HF. By a learned potential, the surface with 2 SCH₃ on its Al atom and 2 F fewer is metastable by about 0.2 eV. Its own record lists a doubt.", "r²SCAN+rVV10": 2.01, "HSE06-D3(BJ)": 1.66, "rev-vdW-DF2": 1.89, "RPBE": 2.39, "ωB97M-V": 1.9}, {"member": "fluorinated β-Ga₂O₃(010), with 11.6 F per nm²", "note": "[Ga with 1 SCH₃] + CH₃SH → [Ga with 2 SCH₃] + HF. With 2 SCH₃, a ligand is mainly bonded to a neighbouring Ga atom. The whole face can rebuild to a lower form.", "r²SCAN+rVV10": -0.12, "HSE06-D3(BJ)": -0.3, "rev-vdW-DF2": -0.21, "RPBE": 0.2, "ωB97M-V": -0.13}, {"member": "α-AlF₃(01-12) at its fivefold site", "note": "[Al with 1 SCH₃] + CH₃SH → [Al with 2 SCH₃] + HF. By a learned potential, the surface with 2 SCH₃ on its Al atom and 2 F fewer is metastable by about 0.3 eV.", "r²SCAN+rVV10": 1.14, "HSE06-D3(BJ)": 0.95, "rev-vdW-DF2": 1.11, "RPBE": 1.59, "ωB97M-V": 1.11}, {"member": "α-AlF₃(01-12) at its sixfold site", "note": "[Al with 1 SCH₃] + CH₃SH → [Al with 2 SCH₃] + HF.", "r²SCAN+rVV10": 0.72, "HSE06-D3(BJ)": 0.51, "rev-vdW-DF2": 0.7, "RPBE": 1.19, "ωB97M-V": 0.69}, {"member": "α-AlF₃(01-12) with one added AlF₃ unit", "note": "[Al with 1 SCH₃] + CH₃SH → [Al with 2 SCH₃] + HF.", "r²SCAN+rVV10": 0.53, "HSE06-D3(BJ)": 0.33, "rev-vdW-DF2": 0.46, "RPBE": 0.77, "ωB97M-V": 0.51}]}, {"quantity": "the energy for the atom to leave with its ligands, in eV", "methods_and_checks": ["A model of a step in thermal atomic layer etching. Materials and reagents are varied systematically, so this pair needn't be a known or workable etch. Each value is the energy of its equation's right side less the left, so a large positive one is a very unfavourable step. What isn't in square brackets is a gas. Each gas is the one written molecule, though some would condense or form dimers, as those of Al and Ga do strongly. Plane-wave PAW DFT, with no zero-point terms. Learned potentials proposed the structures, r²SCAN+rVV10 converged them, and any other method is a single point on those. RPBE has no dispersion term, so can put a state that dispersion binds, as it does a large adsorbed molecule, far too high. This sort missed our check against the temperatures at which chlorosilanes and TiCl₄ begin to etch fluoride powders, which tests only an order. Over 17 cases, the energy of an atom's whole removal from one flat face in r²SCAN+rVV10 put 28 of 38 like pairs (74%) in the measured order, where the mark was 75% and chance gives 50%. Those cases rest on seven slabs, and no other ligand or sort of surface was tested. With two or more ligands on the atom, one search alone can miss a far lower form. "], "members": [{"member": "GaF₃(01-12) at its fivefold site", "note": "[Ga with 2 SCH₃] → [vacancy] + GaF(SCH₃)₂. By a learned potential, the surface with 2 SCH₃ on its Ga atom and 2 F fewer is metastable by about 0.9 eV. In r²SCAN+rVV10 the vacancy can heal by 1.1 eV.", "r²SCAN+rVV10": 4.64, "HSE06-D3(BJ)": 4.2, "rev-vdW-DF2": 3.75, "RPBE": 1.37, "ωB97M-V": 4.45}, {"member": "HfF₄(100)", "note": "[Hf with 2 SCH₃] → [vacancy] + HfF₂(SCH₃)₂. By a learned potential, the surface with 2 SCH₃ on its Hf atom and 2 F fewer is metastable by about 0.3 eV.", "r²SCAN+rVV10": 4.2, "HSE06-D3(BJ)": 3.91, "rev-vdW-DF2": 3.21, "ωB97M-V": 4.25}, {"member": "InF₃(01-12)", "note": "[In with 2 SCH₃] → [vacancy] + InF(SCH₃)₂.", "r²SCAN+rVV10": 4.23, "HSE06-D3(BJ)": 3.97, "rev-vdW-DF2": 3.44, "RPBE": 1.45, "ωB97M-V": 4.05}, {"member": "LaF₃(0001)", "note": "[La with 2 SCH₃] → [vacancy] + LaF(SCH₃)₂.", "r²SCAN+rVV10": 6.8, "HSE06-D3(BJ)": 6.72, "rev-vdW-DF2": 5.87, "RPBE": 3.01, "ωB97M-V": 7.11}, {"member": "MgF₂(110)", "note": "[Mg with 2 SCH₃] → [vacancy] + Mg(SCH₃)₂. By a learned potential, the surface with 2 SCH₃ on its Mg atom and 2 F fewer is metastable by about 0.2 eV. In r²SCAN+rVV10 the vacancy can heal by 1.0 eV.", "r²SCAN+rVV10": 4.85, "HSE06-D3(BJ)": 4.85, "rev-vdW-DF2": 4.02, "RPBE": 2.19, "ωB97M-V": 4.65}, {"member": "ScF₃(100) at its fivefold site", "note": "[Sc with 2 SCH₃] → [vacancy] + ScF(SCH₃)₂. In r²SCAN+rVV10 the vacancy can heal by 0.5 eV. Its own record lists a doubt.", "r²SCAN+rVV10": 5.74, "HSE06-D3(BJ)": 6.17, "rev-vdW-DF2": 5.29, "RPBE": 4.16, "ωB97M-V": 5.87}, {"member": "SnF₄(001)", "note": "[Sn with 2 SCH₃] → [vacancy] + SnF₂(SCH₃)₂. By a learned potential, the surface with 2 SCH₃ on its Sn atom and 2 F fewer is metastable by about 0.7 eV.", "r²SCAN+rVV10": 4.19, "HSE06-D3(BJ)": 3.81, "rev-vdW-DF2": 3.05, "RPBE": 0.55, "ωB97M-V": 3.92}, {"member": "fluorinated monoclinic HfO₂(-111), with 18.3 F per nm²", "note": "[Hf with 2 SCH₃] → [vacancy] + HfF₂(SCH₃)₂. It starts from a rebuilt surface, 1.19 eV below the prepared one in r²SCAN+rVV10, in which the Hf atom has already come out onto the surface, 6.3 Å from its site, and has 6 F as neighbours. An O and an F have also traded sites 8 Å from that atom, which gives 0.2 eV of that gain. With 2 SCH₃, 1 of the surface's own O has changed site. That state's energy includes this, on which the methods can differ much. With 2 SCH₃, the Hf atom has moved 6.5 Å from its place in the rebuilt surface. The whole face can rebuild to a lower form. Its own record lists a doubt.", "r²SCAN+rVV10": 3.55, "HSE06-D3(BJ)": 3.58, "rev-vdW-DF2": 2.81, "RPBE": 0.24, "ωB97M-V": 3.69}, {"member": "fluorinated monoclinic ZrO₂(-111), with 18.0 F per nm²", "note": "[Zr with 2 SCH₃] → [vacancy] + ZrF₂(SCH₃)₂. It starts from a rebuilt surface, 0.85 eV below the prepared one in r²SCAN+rVV10, in which the Zr atom has already come out onto the surface, 6.4 Å from its site, and has 6 F as neighbours. An O and an F have also traded sites 8 Å from that atom, which gives 0.2 eV of that gain. With 2 SCH₃, 1 of the surface's own O has changed site. That state's energy includes this, on which the methods can differ much. With 2 SCH₃, the Zr atom has moved 6.6 Å from its place in the rebuilt surface. The whole face can rebuild to a lower form. Its own record lists a doubt.", "r²SCAN+rVV10": 3.47, "HSE06-D3(BJ)": 3.63, "rev-vdW-DF2": 2.84, "RPBE": 0.25, "ωB97M-V": 3.64}, {"member": "fluorinated rutile SnO₂(110), with 9.3 F per nm²", "note": "[Sn with 2 SCH₃] → [vacancy] + SnF₂(SCH₃)₂. With 2 SCH₃, 2 of the surface's own O have changed site. That state's energy includes this, on which the methods can differ much. By a learned potential, the surface with 2 SCH₃ on its Sn atom and 2 F fewer is metastable by about 2.5 eV. Its own record lists a doubt.", "r²SCAN+rVV10": 4.11, "HSE06-D3(BJ)": 4.13, "rev-vdW-DF2": 3.33, "RPBE": 1.15, "ωB97M-V": 4.04}, {"member": "fluorinated wurtzite ZnO(10-10), with 11.9 F per nm²", "note": "[Zn with 2 SCH₃] → [vacancy] + Zn(SCH₃)₂. With 2 SCH₃, 1 of the surface's own O has changed site. That state's energy includes this, on which the methods can differ much. Around the vacancy, 1 of the surface's own O has changed site. That state's energy includes this, on which the methods can differ much. The whole face can rebuild to a lower form.", "r²SCAN+rVV10": 3.51, "HSE06-D3(BJ)": 3.59, "rev-vdW-DF2": 3.15, "RPBE": 1.89, "ωB97M-V": 3.44}, {"member": "fluorinated α-Al₂O₃(0001), with 10.2 F per nm²", "note": "[Al with 2 SCH₃] → [vacancy] + AlF(SCH₃)₂. It starts from a rebuilt surface, 0.97 eV below the prepared one in r²SCAN+rVV10, in which the Al atom has moved 5.5 Å and has 3 F and 3 O as neighbours. Its own record lists a doubt.", "r²SCAN+rVV10": 5.29, "HSE06-D3(BJ)": 5.45, "rev-vdW-DF2": 4.76, "RPBE": 3.07, "ωB97M-V": 5.21}, {"member": "fluorinated α-Al₂O₃(0001), with 15.3 F per nm²", "note": "[Al with 2 SCH₃] → [vacancy] + AlF(SCH₃)₂. By a learned potential, the surface with 2 SCH₃ on its Al atom and 2 F fewer is metastable by about 0.2 eV. Its own record lists a doubt.", "r²SCAN+rVV10": 2.65, "HSE06-D3(BJ)": 2.88, "rev-vdW-DF2": 2.0, "RPBE": -0.47, "ωB97M-V": 2.7}, {"member": "fluorinated β-Ga₂O₃(010), with 11.6 F per nm²", "note": "[Ga with 2 SCH₃] → [vacancy] + GaF(SCH₃)₂. With 2 SCH₃, a ligand is mainly bonded to a neighbouring Ga atom. In r²SCAN+rVV10 the vacancy can heal by 1.2 eV. The whole face can rebuild to a lower form.", "r²SCAN+rVV10": 5.56, "HSE06-D3(BJ)": 5.21, "rev-vdW-DF2": 4.68, "RPBE": 2.21, "ωB97M-V": 5.51}, {"member": "α-AlF₃(01-12) at its fivefold site", "note": "[Al with 2 SCH₃] → [vacancy] + AlF(SCH₃)₂. By a learned potential, the surface with 2 SCH₃ on its Al atom and 2 F fewer is metastable by about 0.3 eV. In r²SCAN+rVV10 the vacancy can heal by 0.7 eV.", "r²SCAN+rVV10": 5.31, "HSE06-D3(BJ)": 4.97, "rev-vdW-DF2": 4.44, "RPBE": 2.03, "ωB97M-V": 5.17}, {"member": "α-AlF₃(01-12) at its sixfold site", "note": "[Al with 2 SCH₃] → [vacancy] + AlF(SCH₃)₂. In r²SCAN+rVV10 the vacancy can heal by 0.8 eV.", "r²SCAN+rVV10": 5.74, "HSE06-D3(BJ)": 5.43, "rev-vdW-DF2": 4.83, "RPBE": 2.47, "ωB97M-V": 5.58}, {"member": "α-AlF₃(01-12) with one added AlF₃ unit", "note": "[Al with 2 SCH₃] → [vacancy] + AlF(SCH₃)₂.", "r²SCAN+rVV10": 3.85, "HSE06-D3(BJ)": 3.72, "rev-vdW-DF2": 3.3, "RPBE": 1.64, "ωB97M-V": 3.72}]}, {"quantity": "the energy of the whole removal from this site, in eV", "methods_and_checks": ["A model of a step in thermal atomic layer etching. Materials and reagents are varied systematically, so this pair needn't be a known or workable etch. Each value is the energy of its equation's right side less the left, so a large positive one is a very unfavourable step. What isn't in square brackets is a gas. Each gas is the one written molecule, though some would condense or form dimers, as those of Al and Ga do strongly. Plane-wave PAW DFT, with no zero-point terms. Learned potentials proposed the structures, r²SCAN+rVV10 converged them, and any other method is a single point on those. RPBE has no dispersion term, so can put a state that dispersion binds, as it does a large adsorbed molecule, far too high. This sort missed our check against the temperatures at which chlorosilanes and TiCl₄ begin to etch fluoride powders, which tests only an order. Over 17 cases, the energy of an atom's whole removal from one flat face in r²SCAN+rVV10 put 28 of 38 like pairs (74%) in the measured order, where the mark was 75% and chance gives 50%. Those cases rest on seven slabs, and no other ligand or sort of surface was tested. With two or more ligands on the atom, one search alone can miss a far lower form. "], "members": [{"member": "GaF₃(01-12) at its fivefold site", "note": "[surface] + 2 CH₃SH → [vacancy] + GaF(SCH₃)₂ + 2 HF. In r²SCAN+rVV10 the vacancy can heal by 1.1 eV.", "r²SCAN+rVV10": 4.33, "HSE06-D3(BJ)": 3.69, "rev-vdW-DF2": 3.28, "RPBE": 1.94, "ωB97M-V": 4.16}, {"member": "HfF₄(100)", "note": "[surface] + 2 CH₃SH → [vacancy] + HfF₂(SCH₃)₂ + 2 HF.", "r²SCAN+rVV10": 5.48, "HSE06-D3(BJ)": 4.91, "rev-vdW-DF2": 4.53, "RPBE": 2.79, "ωB97M-V": 5.56}, {"member": "InF₃(01-12)", "note": "[surface] + 2 CH₃SH → [vacancy] + InF(SCH₃)₂ + 2 HF.", "r²SCAN+rVV10": 4.0, "HSE06-D3(BJ)": 3.38, "rev-vdW-DF2": 2.97, "RPBE": 1.79, "ωB97M-V": 3.84}, {"member": "LaF₃(0001)", "note": "[surface] + 2 CH₃SH → [vacancy] + LaF(SCH₃)₂ + 2 HF.", "r²SCAN+rVV10": 8.14, "HSE06-D3(BJ)": 7.54, "rev-vdW-DF2": 7.25, "RPBE": 5.06, "ωB97M-V": 8.41}, {"member": "MgF₂(110)", "note": "[surface] + 2 CH₃SH → [vacancy] + Mg(SCH₃)₂ + 2 HF. In r²SCAN+rVV10 the vacancy can heal by 1.0 eV.", "r²SCAN+rVV10": 7.63, "HSE06-D3(BJ)": 7.16, "rev-vdW-DF2": 6.86, "RPBE": 5.73, "ωB97M-V": 7.37}, {"member": "ScF₃(100) at its fivefold site", "note": "[surface] + 2 CH₃SH → [vacancy] + ScF(SCH₃)₂ + 2 HF. In r²SCAN+rVV10 the vacancy can heal by 0.5 eV. Its own record lists a doubt.", "r²SCAN+rVV10": 6.87, "HSE06-D3(BJ)": 7.22, "rev-vdW-DF2": 6.64, "RPBE": 6.48, "ωB97M-V": 7.02}, {"member": "SnF₄(001)", "note": "[surface] + 2 CH₃SH → [vacancy] + SnF₂(SCH₃)₂ + 2 HF.", "r²SCAN+rVV10": 4.03, "HSE06-D3(BJ)": 3.3, "rev-vdW-DF2": 2.66, "RPBE": 1.02, "ωB97M-V": 3.74}, {"member": "fluorinated monoclinic HfO₂(-111), with 18.3 F per nm²", "note": "[surface] + 2 CH₃SH → [vacancy] + HfF₂(SCH₃)₂ + 2 HF. It starts from a rebuilt surface, 1.19 eV below the prepared one in r²SCAN+rVV10, in which the Hf atom has already come out onto the surface, 6.3 Å from its site, and has 6 F as neighbours. An O and an F have also traded sites 8 Å from that atom, which gives 0.2 eV of that gain. The whole face can rebuild to a lower form. Its own record lists a doubt.", "r²SCAN+rVV10": 4.61, "HSE06-D3(BJ)": 4.27, "rev-vdW-DF2": 4.03, "RPBE": 3.01, "ωB97M-V": 4.74}, {"member": "fluorinated monoclinic ZrO₂(-111), with 18.0 F per nm²", "note": "[surface] + 2 CH₃SH → [vacancy] + ZrF₂(SCH₃)₂ + 2 HF. It starts from a rebuilt surface, 0.85 eV below the prepared one in r²SCAN+rVV10, in which the Zr atom has already come out onto the surface, 6.4 Å from its site, and has 6 F as neighbours. An O and an F have also traded sites 8 Å from that atom, which gives 0.2 eV of that gain. The whole face can rebuild to a lower form. Its own record lists a doubt.", "r²SCAN+rVV10": 4.5, "HSE06-D3(BJ)": 4.17, "rev-vdW-DF2": 3.96, "RPBE": 2.92, "ωB97M-V": 4.66}, {"member": "fluorinated rutile SnO₂(110), with 9.3 F per nm²", "note": "[surface] + 2 CH₃SH → [vacancy] + SnF₂(SCH₃)₂ + 2 HF. Its own record lists a doubt.", "r²SCAN+rVV10": 5.43, "HSE06-D3(BJ)": 4.99, "rev-vdW-DF2": 4.08, "RPBE": 2.22, "ωB97M-V": 5.43}, {"member": "fluorinated wurtzite ZnO(10-10), with 11.9 F per nm²", "note": "[surface] + 2 CH₃SH → [vacancy] + Zn(SCH₃)₂ + 2 HF. Around the vacancy, 1 of the surface's own O has changed site. That state's energy includes this, on which the methods can differ much. The whole face can rebuild to a lower form.", "r²SCAN+rVV10": 2.35, "HSE06-D3(BJ)": 2.05, "rev-vdW-DF2": 1.83, "RPBE": 1.05, "ωB97M-V": 2.31}, {"member": "fluorinated α-Al₂O₃(0001), with 10.2 F per nm²", "note": "[surface] + 2 CH₃SH → [vacancy] + AlF(SCH₃)₂ + 2 HF. It starts from a rebuilt surface, 0.97 eV below the prepared one in r²SCAN+rVV10, in which the Al atom has moved 5.5 Å and has 3 F and 3 O as neighbours. Its own record lists a doubt.", "r²SCAN+rVV10": 5.95, "HSE06-D3(BJ)": 5.59, "rev-vdW-DF2": 5.34, "RPBE": 4.3, "ωB97M-V": 5.82}, {"member": "fluorinated α-Al₂O₃(0001), with 15.3 F per nm²", "note": "[surface] + 2 CH₃SH → [vacancy] + AlF(SCH₃)₂ + 2 HF. Its own record lists a doubt.", "r²SCAN+rVV10": 6.35, "HSE06-D3(BJ)": 5.9, "rev-vdW-DF2": 5.46, "RPBE": 3.89, "ωB97M-V": 6.18}, {"member": "fluorinated β-Ga₂O₃(010), with 11.6 F per nm²", "note": "[surface] + 2 CH₃SH → [vacancy] + GaF(SCH₃)₂ + 2 HF. In r²SCAN+rVV10 the vacancy can heal by 1.2 eV. The whole face can rebuild to a lower form.", "r²SCAN+rVV10": 4.54, "HSE06-D3(BJ)": 3.81, "rev-vdW-DF2": 3.53, "RPBE": 1.86, "ωB97M-V": 4.52}, {"member": "α-AlF₃(01-12) at its fivefold site", "note": "[surface] + 2 CH₃SH → [vacancy] + AlF(SCH₃)₂ + 2 HF. In r²SCAN+rVV10 the vacancy can heal by 0.7 eV.", "r²SCAN+rVV10": 7.18, "HSE06-D3(BJ)": 6.53, "rev-vdW-DF2": 6.21, "RPBE": 4.68, "ωB97M-V": 6.98}, {"member": "α-AlF₃(01-12) at its sixfold site", "note": "[surface] + 2 CH₃SH → [vacancy] + AlF(SCH₃)₂ + 2 HF. In r²SCAN+rVV10 the vacancy can heal by 0.8 eV.", "r²SCAN+rVV10": 7.25, "HSE06-D3(BJ)": 6.6, "rev-vdW-DF2": 6.27, "RPBE": 4.76, "ωB97M-V": 7.04}, {"member": "α-AlF₃(01-12) with one added AlF₃ unit", "note": "[surface] + 2 CH₃SH → [vacancy] + AlF(SCH₃)₂ + 2 HF.", "r²SCAN+rVV10": 5.0, "HSE06-D3(BJ)": 4.49, "rev-vdW-DF2": 4.31, "RPBE": 3.25, "ωB97M-V": 4.83}], "agreement": {"margin": 0.03, "all methods but RPBE": {"on_each_member's_sign": {"agree": 17, "disagree": 0}, "on_each_pair's_order": {"agree": 129, "disagree": 6, "too_close_to_tell": 1}}, "all methods": {"on_each_member's_sign": {"agree": 17, "disagree": 0}, "on_each_pair's_order": {"agree": 119, "disagree": 15, "too_close_to_tell": 2}}, "HSE06-D3(BJ) against r²SCAN+rVV10": {"on_each_member's_sign": {"agree": 17, "disagree": 0}, "on_each_pair's_order": {"agree": 130, "disagree": 5, "too_close_to_tell": 1}, "mean_difference": -0.473, "mean_absolute_difference_as_percent_of_the_mean_size": 9.3, "mean_absolute_difference_in_changes_between_members_as_percent_of_their_mean_size": 13.9}, "rev-vdW-DF2 against r²SCAN+rVV10": {"on_each_member's_sign": {"agree": 17, "disagree": 0}, "on_each_pair's_order": {"agree": 131, "disagree": 4, "too_close_to_tell": 1}, "mean_difference": -0.849, "mean_absolute_difference_as_percent_of_the_mean_size": 15.4, "mean_absolute_difference_in_changes_between_members_as_percent_of_their_mean_size": 18.8}, "ωB97M-V against r²SCAN+rVV10": {"on_each_member's_sign": {"agree": 17, "disagree": 0}, "on_each_pair's_order": {"agree": 132, "disagree": 2, "too_close_to_tell": 2}, "mean_difference": -0.0606, "mean_absolute_difference_as_percent_of_the_mean_size": 2.8, "mean_absolute_difference_in_changes_between_members_as_percent_of_their_mean_size": 10.7}, "RPBE against r²SCAN+rVV10": {"on_each_member's_sign": {"agree": 17, "disagree": 0}, "on_each_pair's_order": {"agree": 120, "disagree": 14, "too_close_to_tell": 2}, "mean_difference": -2.17, "mean_absolute_difference_as_percent_of_the_mean_size": 39.4, "mean_absolute_difference_in_changes_between_members_as_percent_of_their_mean_size": 46.1}}}, {"quantity": "the energy of the whole removal from the bulk crystal, in eV", "methods_and_checks": ["A model of a step in thermal atomic layer etching. Materials and reagents are varied systematically, so this pair needn't be a known or workable etch. Each value is the energy of its equation's right side less the left, so a large positive one is a very unfavourable step. What isn't in square brackets is a gas. Each gas is the one written molecule, though some would condense or form dimers, as those of Al and Ga do strongly. Plane-wave PAW DFT, with no zero-point terms. Learned potentials proposed the structures, r²SCAN+rVV10 converged them, and any other method is a single point on those. RPBE has no dispersion term, so can put a state that dispersion binds, as it does a large adsorbed molecule, far too high. This sort missed our check against the temperatures at which chlorosilanes and TiCl₄ begin to etch fluoride powders, which tests only an order. Over 17 cases, the energy of an atom's whole removal from one flat face in r²SCAN+rVV10 put 28 of 38 like pairs (74%) in the measured order, where the mark was 75% and chance gives 50%. Those cases rest on seven slabs, and no other ligand or sort of surface was tested. With two or more ligands on the atom, one search alone can miss a far lower form. "], "members": [{"member": "GaF₃(01-12) at its fivefold site", "note": "[Ga's share of the crystal] + 2 CH₃SH → GaF(SCH₃)₂ + 2 HF. It doesn't depend on the face.", "r²SCAN+rVV10": 2.5, "HSE06-D3(BJ)": 1.99, "rev-vdW-DF2": 1.76, "RPBE": 0.79, "ωB97M-V": 2.37}, {"member": "HfF₄(100)", "note": "[Hf's share of the crystal] + 2 CH₃SH → HfF₂(SCH₃)₂ + 2 HF. It doesn't depend on the face.", "r²SCAN+rVV10": 4.56, "HSE06-D3(BJ)": 4.06, "rev-vdW-DF2": 3.82, "RPBE": 2.47, "ωB97M-V": 4.65}, {"member": "InF₃(01-12)", "note": "[In's share of the crystal] + 2 CH₃SH → InF(SCH₃)₂ + 2 HF. It doesn't depend on the face.", "r²SCAN+rVV10": 2.81, "HSE06-D3(BJ)": 2.3, "rev-vdW-DF2": 2.06, "RPBE": 1.24, "ωB97M-V": 2.67}, {"member": "LaF₃(0001)", "note": "[La's share of the crystal] + 2 CH₃SH → LaF(SCH₃)₂ + 2 HF. It doesn't depend on the face.", "r²SCAN+rVV10": 6.41, "HSE06-D3(BJ)": 6.08, "rev-vdW-DF2": 5.85, "RPBE": 4.4, "ωB97M-V": 6.64}, {"member": "MgF₂(110)", "note": "[Mg's share of the crystal] + 2 CH₃SH → Mg(SCH₃)₂ + 2 HF. It doesn't depend on the face.", "r²SCAN+rVV10": 5.79, "HSE06-D3(BJ)": 5.44, "rev-vdW-DF2": 5.25, "RPBE": 4.4, "ωB97M-V": 5.59}, {"member": "ScF₃(100) at its fivefold site", "note": "[Sc's share of the crystal] + 2 CH₃SH → ScF(SCH₃)₂ + 2 HF. It doesn't depend on the face. Its own record lists a doubt.", "r²SCAN+rVV10": 5.59, "HSE06-D3(BJ)": 5.39, "rev-vdW-DF2": 5.13, "RPBE": 4.39, "ωB97M-V": 5.71}, {"member": "SnF₄(001)", "note": "[Sn's share of the crystal] + 2 CH₃SH → SnF₂(SCH₃)₂ + 2 HF. It doesn't depend on the face.", "r²SCAN+rVV10": 1.6, "HSE06-D3(BJ)": 1.0, "rev-vdW-DF2": 0.85, "RPBE": -0.16, "ωB97M-V": 1.41}, {"member": "α-AlF₃(01-12) at its fivefold site", "note": "[Al's share of the crystal] + 2 CH₃SH → AlF(SCH₃)₂ + 2 HF. It doesn't depend on the face.", "r²SCAN+rVV10": 4.92, "HSE06-D3(BJ)": 4.43, "rev-vdW-DF2": 4.29, "RPBE": 3.25, "ωB97M-V": 4.77}, {"member": "α-AlF₃(01-12) at its sixfold site", "note": "[Al's share of the crystal] + 2 CH₃SH → AlF(SCH₃)₂ + 2 HF. It doesn't depend on the face.", "r²SCAN+rVV10": 4.92, "HSE06-D3(BJ)": 4.43, "rev-vdW-DF2": 4.29, "RPBE": 3.25, "ωB97M-V": 4.77}, {"member": "α-AlF₃(01-12) with one added AlF₃ unit", "note": "[Al's share of the crystal] + 2 CH₃SH → AlF(SCH₃)₂ + 2 HF. It doesn't depend on the face.", "r²SCAN+rVV10": 4.92, "HSE06-D3(BJ)": 4.43, "rev-vdW-DF2": 4.29, "RPBE": 3.25, "ωB97M-V": 4.77}], "agreement": {"margin": 0.03, "all methods but RPBE": {"on_each_member's_sign": {"agree": 10, "disagree": 0}, "on_each_pair's_order": {"agree": 41, "disagree": 1, "too_close_to_tell": 3}}, "all methods": {"on_each_member's_sign": {"agree": 9, "disagree": 1}, "on_each_pair's_order": {"agree": 39, "disagree": 1, "too_close_to_tell": 5}}, "HSE06-D3(BJ) against r²SCAN+rVV10": {"on_each_member's_sign": {"agree": 10, "disagree": 0}, "on_each_pair's_order": {"agree": 42, "disagree": 0, "too_close_to_tell": 3}, "mean_difference": -0.447, "mean_absolute_difference_as_percent_of_the_mean_size": 10.2, "mean_absolute_difference_in_changes_between_members_as_percent_of_their_mean_size": 7.0}, "rev-vdW-DF2 against r²SCAN+rVV10": {"on_each_member's_sign": {"agree": 10, "disagree": 0}, "on_each_pair's_order": {"agree": 42, "disagree": 0, "too_close_to_tell": 3}, "mean_difference": -0.643, "mean_absolute_difference_as_percent_of_the_mean_size": 14.6, "mean_absolute_difference_in_changes_between_members_as_percent_of_their_mean_size": 6.5}, "ωB97M-V against r²SCAN+rVV10": {"on_each_member's_sign": {"agree": 10, "disagree": 0}, "on_each_pair's_order": {"agree": 41, "disagree": 1, "too_close_to_tell": 3}, "mean_difference": -0.067, "mean_absolute_difference_as_percent_of_the_mean_size": 3.5, "mean_absolute_difference_in_changes_between_members_as_percent_of_their_mean_size": 9.0}, "RPBE against r²SCAN+rVV10": {"on_each_member's_sign": {"agree": 9, "disagree": 1}, "on_each_pair's_order": {"agree": 39, "disagree": 0, "too_close_to_tell": 6}, "mean_difference": -1.67, "mean_absolute_difference_as_percent_of_the_mean_size": 38.0, "mean_absolute_difference_in_changes_between_members_as_percent_of_their_mean_size": 16.5}}}]}